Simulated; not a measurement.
{"material": "amorphous SiO₂/largely crystalline HfO₂ with an oxide layer of 50% B and 50% Sc", "family": "dipole layers between amorphous silica and largely crystalline hafnia", "design": {"dopant": "B", "codopant": "Sc", "share": 50}, "added_cations_1e14_per_cm2": {"B": 3.63, "Sc": 3.63}, "method": "Learned potentials made this structure. NEP89 quenched the two films, and PET-MAD relaxed them, and then, with every mass set to 25 u, melted the middle of the stack at 5000 K, held it at 3200 K for 4.5 ps, cooled it to 1400 K in 9 ps and then to 100 K, and relaxed it. r²SCAN at 500 eV (PAW, Γ point, dipole correction) then relaxed it for up to 12 steps, towards 0.12 eV/Å. Atoms tagged 0 stayed where the potentials put them, and those tagged 2 moved as one body. The undoped stacks' and crystalline oxides' values were calculated beforehand in the DFT code, with the same PAW files. A threshold shift is the vacuum step of a blank, which is the same stack with a layer of HfO₂, less this stack's.", "check_against_measurements": "This method missed its check: for six elements, differences between mean shifts were 0.32 V off, where 0.25 was allowed and predicting no change gives 0.44. That supports a large change's direction, and not its size. The other quantities are unchecked. No measured shift was compared for B. Measured with Sc alone, in other stacks: −0.05 V for a whole film of its oxide, with fixed charge taken out (Adachi et al., ECS Transactions 11(4), 157, 2007).", "limits": "There is no silicon channel, gate metal or fixed charge, and the layer was put at the interface by hand. The potentials have no explicit long-range electrostatics. PET-MAD's energies favour large dipoles more than r²SCAN's do, so it probably exaggerates differences between layers. The slab's free faces can set its gap. The melt's height is fixed by an assumed volume for each oxide, which the added thickness mostly repeats.", "note": "This is one small glass. Its step scatters from glass to glass by 0.6 to 1.2 V, depending on the layer, so only the mean of many is a prediction. A state's shares are as the DFT code divides it among the atoms, and another division would give other shares.", "zero_of_the_shifts": "The blank only adds HfO₂ to HfO₂, which should shift nothing, yet its vacuum step lies 0.26 ± 0.05 V from that of the stack with no layer, for an unknown cause. So the zero of these shifts is unsure by about that much, and those from the blank were mostly more negative than the measured ones. This layer's mean shift is negative from the blank and positive from the stack with no layer, so the calculation doesn't show which way it moves a threshold.", "threshold_shift_of_all_cells_V": {"mean": -0.208, "standard_error": 0.075, "cells": 126, "mean_from_the_stack_with_no_layer": 0.061}, "r2SCAN": {"vacuum_step_hafnia_less_silica_eV": -1.948, "slab_gap_eV": 3.517, "highest_filled_state_shares": {"O": 0.94, "Si": 0.01, "Hf": 0.01, "B": 0.02, "Sc": 0.02}, "lowest_empty_state_shares": {"O": 0.39, "Si": 0.0, "Hf": 0.59, "B": 0.0, "Sc": 0.01}, "threshold_shift_V": 0.447, "largest_force_left_eV_per_angstrom": 0.24, "dopants": {"B": {"effective_coordination_number": 2.97, "oxygen_bond_angstrom": 1.373, "share_of_its_oxygens_on_Si": 0.25, "share_of_its_oxygens_on_Hf": 0.5}, "Sc": {"effective_coordination_number": 4.84, "oxygen_bond_angstrom": 2.086, "share_of_its_oxygens_on_Si": 0.2, "share_of_its_oxygens_on_Hf": 0.65}}, "Si_O_Si_bridges": 43, "oxygens_on_one_Si": 10, "O_O_bonds": 0}, "structure_from_the_learned_potentials": {"cell_angstrom": [10.5, 10.5, 29.0], "elements": "O Si O O O O Si O O O Si O O O Si O O Si O Si O Si O O O Si O Si Si O Si Si O O O O Si O O O O O Si O O O O O Si Si Si Si O O O O O O O O Si O O Si Si Si O O Si O Si O O Hf O Hf Hf Hf Hf O Hf O Hf Hf O O Hf O Hf O Hf O Hf O O Hf O O O Hf O Hf O O O O O O O O O O Hf O O O O O O O O O O O Hf Hf Hf O Hf O O Hf O O O O Hf O Hf O Hf O O O O B O O O Sc Sc B O B O Sc O O O O O Sc O B", "tags": "01010000100110100100010101110100001000111101111011010101101111101001001111221122122112121211222211111221222112212122211112221221111212111222212111111111111111111111", "positions_angstrom": [[2.121, 7.28, 5.389], [6.751, 8.847, 10.011], [10.264, 1.556, 8.124], [4.334, 0.207, 16.606], [2.691, 8.242, 7.878], [8.355, 8.876, 6.944], [4.831, 10.38, 6.273], [0.05, 10.174, 6.163], [7.778, 2.838, 11.676], [6.27, 8.581, 8.511], [0.687, 0.964, 6.9], [3.737, 8.968, 11.159], [1.421, 2.38, 10.081], [10.127, 7.461, 5.76], [0.829, 7.618, 11.508], [0.096, 8.623, 8.176], [5.405, 4.219, 6.539], [5.539, 6.052, 10.344], [1.073, 3.748, 7.729], [0.381, 2.865, 8.883], [3.674, 9.359, 5.694], [9.228, 2.482, 11.136], [3.021, 3.514, 5.866], [1.259, 4.164, 15.866], [0.8, 4.905, 5.405], [4.033, 2.23, 13.027], [6.153, 9.511, 15.363], [6.616, 3.801, 12.211], [0.868, 6.426, 5.973], [6.424, 4.936, 11.091], [1.425, 3.586, 6.154], [3.498, 0.993, 8.495], [4.831, 1.484, 5.799], [4.603, 10.494, 7.865], [8.323, 9.144, 10.087], [6.742, 6.724, 6.782], [9.913, 8.779, 6.714], [4.023, 2.496, 8.097], [3.571, 0.792, 10.078], [2.675, 2.846, 12.375], [4.958, 8.01, 16.64], [8.545, 6.289, 13.698], [6.857, 8.356, 7.026], [4.168, 6.358, 11.19], [10.251, 6.558, 12.119], [9.294, 0.862, 11.021], [6.395, 7.41, 10.673], [1.055, 6.288, 7.591], [3.732, 7.655, 12.116], [7.903, 5.143, 14.694], [1.317, 7.613, 8.481], [10.255, 3.656, 16.36], [0.813, 2.128, 5.75], [0.068, 9.036, 11.426], [2.126, 0.716, 7.643], [7.027, 4.228, 13.714], [5.208, 3.088, 12.363], [6.137, 9.443, 6.03], [1.281, 0.701, 12.404], [1.339, 7.21, 10.026], [4.441, 10.408, 11.127], [9.561, 3.318, 9.746], [4.575, 7.973, 13.468], [5.452, 5.758, 7.152], [9.11, 9.781, 11.375], [3.242, 7.932, 6.361], [4.287, 6.706, 6.545], [5.964, 10.116, 10.656], [4.372, 2.923, 6.554], [5.309, 5.519, 8.759], [1.359, 2.178, 11.736], [10.334, 2.07, 16.49], [2.142, 8.183, 15.545], [10.488, 8.655, 15.626], [2.567, 3.404, 21.59], [4.317, 4.818, 22.076], [2.673, 5.848, 19.296], [10.03, 6.106, 18.814], [4.317, 10.065, 22.089], [6.072, 5.93, 21.796], [5.95, 8.057, 19.49], [9.566, 3.4, 21.594], [0.817, 4.815, 22.076], [2.571, 8.894, 19.497], [10.452, 2.916, 12.141], [2.567, 0.678, 21.793], [9.438, 9.368, 19.345], [4.316, 8.691, 23.561], [3.383, 3.409, 16.237], [7.813, 3.443, 23.548], [1.869, 6.259, 15.842], [2.59, 0.055, 14.281], [9.568, 2.149, 23.178], [2.566, 8.652, 21.606], [4.314, 3.446, 23.547], [0.818, 10.064, 22.089], [6.857, 5.924, 15.652], [8.662, 7.5, 19.108], [0.268, 6.767, 14.449], [5.178, 6.007, 16.712], [7.526, 9.826, 20.023], [7.819, 4.816, 22.079], [0.817, 6.25, 23.607], [3.95, 2.469, 14.63], [4.318, 1.007, 23.606], [6.064, 3.406, 21.592], [6.065, 8.653, 21.606], [0.832, 4.944, 19.988], [6.028, 6.181, 18.604], [0.818, 1.006, 23.608], [0.82, 3.444, 23.546], [9.749, 4.146, 17.917], [2.568, 7.397, 23.185], [4.696, 2.124, 19.41], [7.823, 6.25, 23.609], [9.567, 0.673, 21.798], [6.069, 0.678, 21.795], [3.674, 5.253, 15.427], [7.264, 2.326, 19.016], [10.285, 9.462, 17.485], [0.851, 2.202, 19.462], [9.568, 5.928, 21.791], [9.565, 8.649, 21.604], [4.317, 6.251, 23.605], [6.03, 3.936, 19.25], [7.816, 10.063, 22.091], [6.068, 2.154, 23.176], [8.617, 8.376, 15.398], [2.776, 2.759, 19.532], [7.959, 4.573, 19.935], [6.356, 9.39, 17.89], [2.568, 2.154, 23.175], [4.506, 9.842, 19.906], [2.566, 5.93, 21.791], [2.699, 1.757, 17.455], [0.842, 9.913, 20.016], [9.291, 2.831, 19.484], [7.818, 1.004, 23.611], [9.569, 7.396, 23.185], [0.818, 8.691, 23.561], [6.069, 7.399, 23.187], [5.139, 3.974, 17.311], [7.813, 8.69, 23.562], [9.326, 0.891, 18.9], [2.405, 10.033, 17.856], [9.898, 6.514, 13.432], [8.203, 9.43, 12.666], [4.418, 0.71, 12.532], [0.249, 6.564, 17.057], [6.085, 0.659, 19.141], [7.297, 8.436, 14.064], [5.857, 9.073, 16.615], [2.56, 4.114, 18.172], [1.388, 0.113, 13.67], [9.088, 4.297, 15.413], [0.597, 0.867, 17.84], [1.226, 7.36, 19.384], [4.019, 7.401, 19.76], [3.084, 6.497, 17.499], [4.18, 4.598, 20.036], [0.293, 10.075, 14.306], [3.846, 9.265, 14.988], [2.138, 7.511, 12.47], [3.242, 0.47, 17.273]]}, "structure_after_r2SCAN": {"cell_angstrom": [10.5, 10.5, 29.0], "elements": "O Si O O O O Si O O O Si O O O Si O O Si O Si O Si O O O Si O Si Si O Si Si O O O O Si O O O O O Si O O O O O Si Si Si Si O O O O O O O O Si O O Si Si Si O O Si O Si O O Hf O Hf Hf Hf Hf O Hf O Hf Hf O O Hf O Hf O Hf O Hf O O Hf O O O Hf O Hf O O O O O O O O O O Hf O O O O O O O O O O O Hf Hf Hf O Hf O O Hf O O O O Hf O Hf O Hf O O O O B O O O Sc Sc B O B O Sc O O O O O Sc O B", "tags": "01010000100110100100010101110100001000111101111011010101101111101001001111221122122112121211222211111221222112212122211112221221111212111222212111111111111111111111", "positions_angstrom": [[2.121, 7.28, 5.389], [6.743, 8.777, 10.023], [10.264, 1.556, 8.124], [4.419, 0.802, 16.745], [2.691, 8.242, 7.878], [8.355, 8.876, 6.944], [4.831, 10.38, 6.273], [0.05, 10.174, 6.163], [7.954, 2.954, 11.836], [6.27, 8.581, 8.511], [0.687, 0.964, 6.9], [3.466, 8.892, 11.092], [1.482, 2.387, 10.01], [10.127, 7.461, 5.76], [0.758, 7.535, 11.449], [0.096, 8.623, 8.176], [5.405, 4.219, 6.539], [5.539, 5.99, 10.317], [1.073, 3.748, 7.729], [0.381, 2.865, 8.883], [3.674, 9.359, 5.694], [9.325, 2.51, 11.181], [3.021, 3.514, 5.866], [1.01, 4.536, 15.383], [0.8, 4.905, 5.405], [4.085, 2.126, 12.967], [5.853, 9.886, 14.96], [6.57, 3.683, 12.139], [0.868, 6.426, 5.973], [6.298, 4.754, 10.986], [1.425, 3.586, 6.154], [3.498, 0.993, 8.495], [4.831, 1.484, 5.799], [4.603, 10.494, 7.865], [8.292, 9.195, 10.065], [6.742, 6.724, 6.782], [9.913, 8.779, 6.714], [4.023, 2.496, 8.097], [3.586, 0.77, 10.089], [2.816, 2.841, 12.247], [4.602, 8.48, 16.26], [8.187, 6.505, 13.224], [6.857, 8.356, 7.026], [4.162, 6.32, 11.139], [10.078, 6.45, 11.778], [9.334, 0.888, 11.039], [6.467, 7.298, 10.646], [1.055, 6.288, 7.591], [3.612, 7.565, 12.03], [7.569, 5.454, 14.334], [1.317, 7.613, 8.481], [10.022, 4.044, 15.913], [0.813, 2.128, 5.75], [0.051, 8.989, 11.452], [2.126, 0.716, 7.643], [6.651, 4.363, 13.604], [5.395, 2.601, 12.16], [6.137, 9.443, 6.03], [1.368, 0.724, 12.292], [1.396, 7.211, 10.013], [4.302, 10.269, 11.135], [9.593, 3.328, 9.773], [4.473, 8.04, 13.32], [5.452, 5.758, 7.152], [9.116, 9.801, 11.348], [3.242, 7.932, 6.361], [4.287, 6.706, 6.545], [5.839, 9.912, 10.776], [4.372, 2.923, 6.554], [5.309, 5.519, 8.759], [1.466, 2.205, 11.645], [10.066, 2.46, 16.022], [1.945, 8.513, 14.965], [10.155, 8.888, 15.324], [2.282, 3.813, 21.119], [4.033, 5.228, 21.604], [2.44, 6.262, 18.753], [9.85, 6.538, 18.268], [4.032, 10.475, 21.618], [5.787, 6.34, 21.324], [5.687, 8.479, 19.053], [9.281, 3.81, 21.123], [0.532, 5.225, 21.604], [2.299, 9.314, 19.024], [10.592, 2.946, 12.123], [2.282, 1.088, 21.322], [9.133, 9.79, 18.9], [4.031, 9.101, 23.09], [3.188, 3.778, 15.823], [7.528, 3.852, 23.077], [1.673, 6.597, 15.16], [2.327, 0.598, 14.472], [9.283, 2.559, 22.706], [2.282, 9.061, 21.134], [4.029, 3.856, 23.075], [0.533, 10.473, 21.618], [6.557, 6.406, 15.164], [8.479, 7.879, 18.637], [-0.136, 7.12, 14.014], [4.869, 6.44, 16.275], [7.229, 10.231, 19.555], [7.534, 5.225, 21.608], [0.532, 6.659, 23.135], [4.086, 2.64, 14.494], [4.033, 1.416, 23.135], [5.779, 3.815, 21.12], [5.78, 9.063, 21.135], [0.602, 5.376, 19.506], [5.753, 6.605, 18.13], [0.533, 1.415, 23.136], [0.535, 3.854, 23.075], [9.533, 4.556, 17.458], [2.283, 7.806, 22.714], [4.385, 2.548, 18.991], [7.538, 6.659, 23.138], [9.282, 1.082, 21.327], [5.784, 1.088, 21.324], [3.461, 5.552, 14.883], [6.95, 2.713, 18.469], [10.064, 9.827, 17.09], [0.555, 2.614, 18.965], [9.284, 6.338, 21.32], [9.28, 9.059, 21.133], [4.032, 6.66, 23.134], [5.758, 4.308, 18.811], [7.531, 10.473, 21.62], [5.783, 2.563, 22.705], [8.276, 8.6, 15.248], [2.476, 3.191, 19.086], [7.656, 4.93, 19.476], [6.248, 9.641, 17.427], [2.283, 2.564, 22.704], [4.245, 10.23, 19.43], [2.281, 6.34, 21.319], [2.443, 2.148, 17.035], [0.575, 10.329, 19.542], [8.996, 3.212, 18.983], [7.533, 1.414, 23.14], [9.284, 7.806, 22.714], [0.533, 9.101, 23.09], [5.784, 7.808, 22.716], [4.872, 4.422, 16.873], [7.528, 9.1, 23.091], [9.054, 1.289, 18.396], [2.254, 10.399, 17.337], [9.555, 6.672, 13.022], [8.168, 9.458, 12.596], [4.198, 0.467, 12.638], [0.086, 6.997, 16.51], [5.67, 1.062, 18.413], [7.012, 8.547, 13.856], [5.619, 9.429, 16.216], [2.293, 4.498, 17.681], [1.238, 0.426, 13.664], [8.824, 4.719, 15.029], [0.354, 1.239, 17.332], [1.009, 7.769, 18.828], [3.732, 7.808, 19.24], [2.832, 6.813, 16.905], [3.892, 5.019, 19.566], [0.068, 10.427, 14.149], [3.65, 9.59, 14.572], [2.043, 7.251, 12.463], [3.118, 0.923, 16.986]]}, "run_times": ["melt and quench of 2 cells with the learned potential PET-MAD, 64 runs (164 atoms): 2,344 to 6,112 s each on 4 vCPUs (AMD EPYC, Intel Xeon).", "r²SCAN relaxation, 128 runs (164 atoms): 100 to 1,274 s each on 16 vCPUs (AMD EPYC, Intel Xeon).", "HSE06 single point, 4 runs (164 atoms): 484 to 896 s each on 16 vCPUs (AMD EPYC, Intel Xeon)."]}